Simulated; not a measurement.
{"formula": "Sc4Ir2PdZn", "space_group": "R-3m", "property": "optical response and colour of a metal", "method": {"name": "r²SCAN", "program": "dft", "known_error": "In our tests on 21 metals, its reflectance near 633 nm missed the measured one by 4 percentage points in the median, but by 19 to 28 in copper, TiN and AuAl₂, and in an earlier test by 38 in VN."}, "notes": ["The spectrum is that of independent particles, without local fields or spin–orbit coupling. The free electrons' damping isn't calculated, but taken as 0.1 eV. The transitions between bands are smeared by 0.1 eV, and their lifetimes, which would smooth peaks and dips, are left out.", "A reflectance is a flat surface's at normal incidence, and the colour is that of its mirror reflection in daylight. They and ε are means over polarisations. The film is free-standing and has that mean ε, and the sunlight is AM1.5G. The sphere is far smaller than the wavelength, and a value for a range is a mean over photon energy. The dip is the lowest clear local minimum from 390 to 750 nm, and its place is only rough.", "The lowest plasmon is taken as the first energy at which ε₁ rises through zero with an ε₂ under 2, or under 5 if that zero is sharp. The strongest peak of energy loss can lie far higher. Over 8 eV ε₁ often grazes zero, so the plasmon can be many eV wide, and another zero could have counted. Its energy hasn't been tested against measurement."], "structure": {"cell": {"a": 4.6, "c": 22.577}, "sites": [["Sc", "6c", 0, 0, 0.1243], ["Sc", "6c", 0, 0, 0.3743], ["Ir", "6c", 0, 0, 0.2488], ["Pd", "3a", 0, 0, 0], ["Zn", "3b", 0, 0, 0.5]], "relaxed_in": "r²SCAN", "starting_structure": "a calculated one from the Alexandria database"}, "values": {"unscreened_plasma_energy_of_free_electrons_eV": 4.45, "least_unscreened_plasma_energy_over_polarisations_eV": 4.13, "polarisation_of_plasmon_and_onset": "across c", "lowest_plasmon_eV": 13.36, "interband_onset_eV": null, "reflectance_percent": {"450 nm": 33, "550 nm": 40, "633 nm": 49, "650 nm": 50}, "permittivity_at_633_nm": {"ε1": -2.5, "ε2": 11}, "dip_in_reflectance": {"wavelength_nm": 420, "reflectance_percent": 32}, "interband_ε2": {"0.5 eV": 75, "0.75 eV": 50, "1 eV": 38, "1.25 eV": 17, "1.5 eV": 11, "2 eV": 9.9, "3 eV": 7.9, "5 eV": 14}, "plasmonic_quality_−ε1/ε2_at_633_nm": 0.24, "colour_CIELAB": {"L*": 71, "a*": 1, "b*": 10, "C*": 10}, "sunlight_absorbed_by_an_opaque_piece_percent": 43, "daylight_through_a_10_nm_film_percent": 41, "width_of_hyperbolic_range_eV": 0.0, "absorption_of_a_small_sphere_in_water_um2_per_um3": {"400 to 700 nm": 21, "700 to 1350 nm": 7.4}, "mean_interband_ε2_from_800_to_2500_nm": 36}, "ground_state": {"method": "r²SCAN", "program": "dft", "energy_above_hull_meV_per_atom": 4, "magnetic_order": "none"}, "notes_on_the_results": {"notes": ["The free electrons' plasma energy is 4.45 eV (4.6 across c and 4.1 along c). The plasmon is given for light polarised across c, where the crystal conducts best. That polarisation's ε₁ first rises through zero at 2.11 eV, but with an ε₂ of 9.7 that is too damped to count as a plasmon. The lowest zero that is sharp, or has little loss, is the plasmon at 13.36 eV.", "Up to 8 eV, the mean ε₂ of the transitions between bands has a local peak of 16 at 4.4 eV. For light polarised across c, the ε₂ of the transitions between bands is already over 1 at 0.3 eV, the lowest energy that is looked at, so no onset is given. A clear window, in which it stays under 1 just above the plasmon, is looked for only where the plasmon lies under 5 eV.", "At 633 nm, depending on the polarisation, it reflects 48% across c and 50% along c, a contrast of 2 points.", "Between 0.5 and 5 eV, a small sphere of it in water absorbs with its most prominent peak at 2.57 eV, where its cross-section for each volume is 24 μm² per μm³ and ε is 1.3 + 8.6i for the polarisation that absorbs most. By 5 eV that cross-section has risen further, to 37. The sphere's plasmon needs ε₁ near −3.5 and a small ε₂.", "From 4.89 eV to 4.98 eV, ε₁ is negative for one polarisation and positive for another, and that is the widest of several such stretches. But to count as hyperbolic it has to be larger in size than ε₂ in both, and no such range is 0.05 eV wide. Within that stretch it comes nearest at 4.91 eV, where ε is −0.11 + 13i across c and 0.11 + 13i along c."]}, "run_times": {"this_property": ["r²SCAN single point with independent-particle optics (8 atoms, 500 k-points, 132 bands, k·p interpolation between the k-points): 97 s on 4 vCPUs (AMD EPYC)."]}}